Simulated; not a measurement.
{"formula": "La3Re2O9", "space_group": "P-1", "property": "electric field gradients and quadrupole couplings", "method": {"name": "r²SCAN", "program": "dft", "known_error": "In our tests on 74 crystals, 83 quadrupole couplings of various elements lay typically 10% from the measured ones, and within 25% four times in five, though small ones can be far off."}, "notes": ["The gradients are for atoms at rest. Vzz is the tensor's principal value of largest size. A coupling is the size of eQVzz/h, for the isotope's tabulated quadrupole moment Q (Stone, IAEA, INDC(NDS)-0833, 2021). A site's number counts its element's sites in the structure's order. The gradients are calculated with harder PAW data than usual, which can change the gradients at elements other than Re by about a tenth.", "Spin–orbit coupling is left out, which can move the gradients at and beside Re. In our tests it moved some heavy elements' by next to nothing, and Bi's in Bi₂Se₃ by over half."], "caution": "Some of these results are doubtful; see the notes after them.", "values": {"sites": {"La1": {"Vzz_1e21_V_per_m2": 7.73, "asymmetry": 0.95, "isotope": "139La", "quadrupole_coupling_size_MHz": 38.5, "highest_NQR_line_MHz": 7.46}, "La2": {"Vzz_1e21_V_per_m2": -7.5, "asymmetry": 0.74, "isotope": "139La", "quadrupole_coupling_size_MHz": 37.3, "highest_NQR_line_MHz": 7.53}, "La3": {"Vzz_1e21_V_per_m2": 16.4, "asymmetry": 0.51, "isotope": "139La", "quadrupole_coupling_size_MHz": 81.7, "highest_NQR_line_MHz": 17.0}, "Re1": {"Vzz_1e21_V_per_m2": 28.2, "asymmetry": 0.41, "Vzz_axis": "at 86° to its shortest bond (to O)", "isotope": "187Re", "quadrupole_coupling_size_MHz": 1324, "highest_NQR_line_MHz": 385}, "Re2": {"Vzz_1e21_V_per_m2": 49.6, "asymmetry": 0.02, "Vzz_axis": "at 77° to its shortest bond (to O)", "isotope": "187Re", "quadrupole_coupling_size_MHz": 2328, "highest_NQR_line_MHz": 698}, "O1": {"Vzz_1e21_V_per_m2": 5.21, "asymmetry": 0.88, "isotope": "17O", "quadrupole_coupling_size_MHz": 3.22, "highest_NQR_line_MHz": 0.869}, "O2": {"Vzz_1e21_V_per_m2": -4.55, "asymmetry": 0.49, "isotope": "17O", "quadrupole_coupling_size_MHz": 2.82, "highest_NQR_line_MHz": 0.81}, "O3": {"Vzz_1e21_V_per_m2": 2.89, "asymmetry": 0.48, "isotope": "17O", "quadrupole_coupling_size_MHz": 1.79, "highest_NQR_line_MHz": 0.515}, "O4": {"Vzz_1e21_V_per_m2": 2.74, "asymmetry": 0.68, "isotope": "17O", "quadrupole_coupling_size_MHz": 1.69, "highest_NQR_line_MHz": 0.473}, "O5": {"Vzz_1e21_V_per_m2": 6.03, "asymmetry": 0.1, "isotope": "17O", "quadrupole_coupling_size_MHz": 3.74, "highest_NQR_line_MHz": 1.12}, "O6": {"Vzz_1e21_V_per_m2": 3.02, "asymmetry": 0.69, "isotope": "17O", "quadrupole_coupling_size_MHz": 1.87, "highest_NQR_line_MHz": 0.52}, "O7": {"Vzz_1e21_V_per_m2": -4.82, "asymmetry": 0.08, "isotope": "17O", "quadrupole_coupling_size_MHz": 2.98, "highest_NQR_line_MHz": 0.894}, "O8": {"Vzz_1e21_V_per_m2": -2.89, "asymmetry": 0.94, "isotope": "17O", "quadrupole_coupling_size_MHz": 1.79, "highest_NQR_line_MHz": 0.478}, "O9": {"Vzz_1e21_V_per_m2": -3.91, "asymmetry": 0.44, "isotope": "17O", "quadrupole_coupling_size_MHz": 2.42, "highest_NQR_line_MHz": 0.7}}}, "structure": {"cell": {"a": 5.674, "b": 6.87, "c": 11.158, "alpha": 77.57, "beta": 75.65, "gamma": 69.14}, "sites": [["La", "2i", 0.0043, 0.2229, 0.2691], ["La", "2i", 0.2244, 0.1632, 0.8824], ["La", "2i", 0.2819, 0.5944, 0.3811], ["Re", "2i", 0.3574, 0.1211, 0.5701], ["Re", "2i", 0.49, 0.6103, 0.9096], ["O", "2i", 0.068, 0.1145, 0.7099], ["O", "2i", 0.1175, 0.2518, 0.4608], ["O", "2i", 0.1476, 0.8103, 0.9356], ["O", "2i", 0.1806, 0.5098, 0.1884], ["O", "2i", 0.3029, 0.4152, 0.5904], ["O", "2i", 0.3602, 0.4797, 0.8162], ["O", "2i", 0.3723, 0.8221, 0.576], ["O", "2i", 0.3885, 0.1725, 0.0727], ["O", "2i", 0.416, 0.9402, 0.3144]], "relaxed_in": "r²SCAN", "starting_structure": "a measured one from the Crystallography Open Database"}, "ground_state": {"method": "r²SCAN", "program": "dft", "energy_above_hull_meV_per_atom": 0, "magnetic_order": "none"}, "notes_on_the_results": {"notes": ["By Löwdin's projections, Re1's d orbitals hold 4.86 electrons, and dxy + dx²−y² − (dxz + dyz)/2 − dz² is +0.32, with z along the axis of Vzz; Re2's d orbitals hold 5.04 electrons, and dxy + dx²−y² − (dxz + dyz)/2 − dz² is −0.78, with z along the axis of Vzz. These counts move charge from anions to cations, so they compare only between sites with like neighbours, and to about 0.03 electron. A positive imbalance makes Vzz more positive, but uneven p orbitals, which aren't counted, often outweigh it.", "Where the asymmetry is near 1, Vzz's sign and axis say little.", "The remaining notes are on the crystal's structure and ground state.", "In r²SCAN, a gap as narrow as this crystal's is often half the real one, or less."]}, "run_times": {"this_property": ["r²SCAN single point with electric field gradients (28 atoms, 112 k-points, 800 eV cutoff): 63 s on 16 vCPUs (AMD EPYC).", "r²SCAN single point (28 atoms, 112 k-points): 37 s on 16 vCPUs (AMD EPYC).", "Together these used 27 vCPU-minutes."]}}